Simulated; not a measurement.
{"formula": "C12H11HgI2N3O2", "space_group": "P-1", "property": "relaxed structure and formation energy", "method": {"name": "r²SCAN+rVV10", "program": "dft", "known_error": "On molecular and organic crystals with hydrogen in our tests, none with a Hubbard U, it put 14 formation energies 0.1 eV per atom below their measured enthalpies, and made volumes 5% too small, on average. Its competing phases and elements may have used any of our builds. Put on one zero, their energies agreed within 0.13 meV per atom in nine of ten, but about one magnetic run in fifty ended in another state."}, "notes": ["The values with spin–orbit coupling rest on a further run, with no atom moved. All the others leave it out.", "The hull is built from a list of measured and predicted phases of these elements, in the same method. Most of those were relaxed by a learned potential and then loosely by DFT, which in a few left the potential's cell as it was.", "The formation energy leaves out zero-point energy, which matters with so much hydrogen, and in our tests those of compounds rich in N–H bonds lay 0.06 to 0.19 eV per atom below their measured enthalpies.", "The cohesive energy is relative to free atoms, and not to free molecules.", "An organic compound can lie far above the hull and still keep, since its bonds change only over high barriers.", "The groups are judged by their atoms' distances, and leave out bonds to metals.", "A label such as C1 counts that element's sites, in the structure's order.", "Our list of phases has no other structure of this formula, so none was compared."], "caution": "Some of these results are doubtful; see the notes after them.", "structure": {"cell": {"a": 6.728, "b": 7.647, "c": 16.505, "alpha": 82.56, "beta": 81.18, "gamma": 68.3}, "sites": [["Hg", "2i", 0.1932, 0.1739, 0.4535], ["C", "2i", 0.0449, 0.276, 0.8511], ["C", "2i", 0.0923, 0.2415, 0.9321], ["C", "2i", 0.1144, 0.1296, 0.7999], ["C", "2i", 0.2099, 0.0588, 0.9619], ["C", "2i", 0.2105, 0.1136, 0.1066], ["C", "2i", 0.2324, 0.9465, 0.8286], ["C", "2i", 0.2392, 0.0913, 0.2562], ["C", "2i", 0.2808, 0.9106, 0.9092], ["C", "2i", 0.2933, 1.0013, 0.1838], ["C", "2i", 0.4353, 0.8168, 0.3243], ["C", "2i", 0.464, 0.582, 0.8946], ["C", "2i", 0.4875, 0.728, 0.2513], ["O", "2i", 0.106, 0.2836, 0.1063], ["O", "2i", 0.3968, 0.7391, 0.9435], ["N", "2i", 0.2644, 1.0071, 0.0418], ["N", "2i", 0.3098, 0.9978, 0.3262], ["N", "2i", 0.4151, 0.8186, 0.1816], ["H", "2i", 0.0447, 0.5809, 0.1712], ["H", "2i", 0.0386, 0.3549, 0.9722], ["H", "2i", 0.078, 0.1553, 0.7367], ["H", "2i", 0.1381, 0.2393, 0.2574], ["H", "2i", 0.2839, 0.833, 0.7883], ["H", "2i", 0.3236, 0.5565, 0.8807], ["H", "2i", 0.3519, 0.8687, 0.0545], ["H", "2i", 0.4102, 0.4198, 0.7498], ["H", "2i", 0.4933, 0.7414, 0.3814], ["H", "2i", 0.4378, 0.3945, 0.1621], ["H", "2i", 0.4379, 0.5379, 0.0686], ["I", "2i", 0.0938, 0.5162, 0.3747], ["I", "2i", 0.2726, 0.8833, 0.5696]], "relaxed_in": "r²SCAN+rVV10", "before_relaxation": {"source": "a measured one from the Crystallography Open Database", "space_group": "P-1", "cell": {"a": 6.942, "b": 7.924, "c": 16.667, "alpha": 82.28, "beta": 82.03, "gamma": 66.66}, "sites": [["Hg", "2i", 0.1928, 0.1649, 0.4507], ["C", "2i", 0.0657, 0.2778, 0.852], ["C", "2i", 0.1075, 0.2363, 0.9337], ["C", "2i", 0.1256, 0.1424, 0.8011], ["C", "2i", 0.2156, 0.0542, 0.9632], ["C", "2i", 0.2186, 0.0975, 0.1076], ["C", "2i", 0.2339, 0.9585, 0.8297], ["C", "2i", 0.2434, 0.077, 0.2565], ["C", "2i", 0.2788, 0.9123, 0.9105], ["C", "2i", 0.2916, 0.9872, 0.185], ["C", "2i", 0.4133, 0.807, 0.328], ["C", "2i", 0.445, 0.5916, 0.8953], ["C", "2i", 0.4632, 0.7154, 0.2578], ["O", "2i", 0.1203, 0.2656, 0.1063], ["O", "2i", 0.3818, 0.7402, 0.9454], ["N", "2i", 0.2652, 0.9965, 0.0433], ["N", "2i", 0.3028, 0.9859, 0.3273], ["N", "2i", 0.3996, 0.8068, 0.1859], ["H", "2i", 0.0041, 0.6001, 0.1676], ["H", "2i", 0.0632, 0.3303, 0.9682], ["H", "2i", 0.0948, 0.1717, 0.7472], ["H", "2i", 0.1678, 0.2039, 0.2541], ["H", "2i", 0.2763, 0.8663, 0.7943], ["H", "2i", 0.323, 0.588, 0.8759], ["H", "2i", 0.3353, 0.8802, 0.0531], ["H", "2i", 0.4583, 0.411, 0.7395], ["H", "2i", 0.4592, 0.7401, 0.3767], ["H", "2i", 0.4614, 0.3906, 0.1501], ["H", "2i", 0.4839, 0.5226, 0.0736], ["I", "2i", 0.0687, 0.4953, 0.375], ["I", "2i", 0.2747, 0.8989, 0.5695]]}}, "values": {"formation_energy_eV_per_atom": -0.148, "energy_above_hull_meV_per_atom": 247, "cohesive_energy_eV_per_atom": 4.73, "band_gap_eV": 1.81, "gap_is_direct": false, "least_direct_gap_eV": 1.93, "density_g_per_cm3": 2.92, "volume_Å3_per_atom": 12.54, "magnetic_order": "none", "formation_energy_with_spin_orbit_eV_per_atom": -0.148, "band_gap_with_spin_orbit_eV": 1.84, "least_direct_gap_with_spin_orbit_eV": 1.95, "covalent_groups_of_non_metals_per_formula_unit": {"C12H11N3O2": 1}, "dimensions_of_bonding": 0, "is_polar": false, "nearest_neighbours_Å": {"N–H": 1.01, "C–H": 1.08, "C–O": 1.23, "C–N": 1.33, "Hg–N": 2.51, "Hg–I": 2.66}, "neighbours": {"Hg": "1 N at 2.51 Å and 4 I (2 at 2.66 to 2.69 and 2 at 3.40 to 3.42 Å) [1 more I at 3.75 Å]", "C1, C2, C3 and C6": "1 H at 1.08 Å and 2 C at 1.39 Å (C–C–C 120 to 121°)", "C4 and C9": "1 N at 1.34 to 1.39 Å and 2 C at 1.39 to 1.50 Å", "C5": "1 O at 1.23 Å, 1 N at 1.35 Å and 1 C at 1.50 Å", "C7, C10 and C12": "1 H at 1.08 to 1.09 Å, 1 N at 1.33 Å and 1 C at 1.39 Å (N–C–C 121 to 122°)", "C8": "1 O at 1.35 Å and 2 C at 1.39 and 1.41 Å", "C11": "3 H (1 at 1.08 and 2 at 1.09 Å) and 1 O at 1.43 Å", "O1": "1 C at 1.23 Å", "O2": "2 C at 1.35 and 1.43 Å (118° apart)", "N1": "1 H at 1.01 Å and 2 C at 1.35 and 1.39 Å (C–N–C 129°)", "N2": "2 C at 1.33 Å (118° apart) and 1 Hg at 2.51 Å", "N3": "2 C at 1.33 and 1.34 Å (117° apart)", "H1, H2, H3, H4, H5, H6, H8, H9, H10 and H11": "1 C at 1.08 to 1.09 Å", "H7": "1 N at 1.01 Å, with 1 O to the side at 2.12 Å (N–H···O 106°)", "I1": "1 Hg at 2.66 Å", "I2": "3 Hg (1 at 2.69, 1 at 3.40 and 1 at 3.42 Å)"}, "shortest_distances_of_other_pairs_Å": {"Hg–C": 3.34}, "lowest_mixture_of_other_formulas": [{"formula": "NH4I", "space_group": "P4/nmm", "share_of_atoms": 0.371, "formation_energy_eV_per_atom": -0.499, "structure_is_from": "the Materials Project"}, {"formula": "C", "share_of_atoms": 0.366}, {"formula": "NH4HCO3", "space_group": "Pccn", "share_of_atoms": 0.215, "formation_energy_eV_per_atom": -0.965, "structure_is_from": "the Materials Project"}, {"formula": "Hg", "share_of_atoms": 0.03}, {"formula": "N2", "space_group": "P4_2/mnm", "share_of_atoms": 0.013, "formation_energy_eV_per_atom": -0.047, "structure_is_from": "the Materials Project"}, {"formula": "HgI", "space_group": "I4/mmm", "share_of_atoms": 0.005, "formation_energy_eV_per_atom": -0.295, "structure_is_from": "the Materials Project"}], "energy_above_that_mixture_meV_per_atom": 247}, "measured": ["Measured at 298 K: a = 6.942 Å, b = 7.924 Å, c = 16.667 Å, α = 82.28°, β = 82.03° and γ = 66.66° (Khavasi et al., CrystEngComm, 2012; COD 7214771). The relaxed volume is 6.4% smaller. In the measured cell, the relaxed fractional coordinates put every atom but H within 0.29 Å of its measured place, and every H within 0.34 Å. A measured place of H is often rough, above all where it was found with X-rays, which hardly see H and put it too near the atom that it is bonded to. One Hg atom's 2 nearest I in the measured crystal lie at a mean of 2.62 Å, and in the relaxed one the same atoms lie at a mean of 2.67 Å. Either the calculation or the measurement may be at fault, since published coordinates are often much less sure than the cell."], "notes_on_the_results": {"notes": ["DFT reaches this structure both by itself and after a learned potential has taken the relaxation's first steps. No distortion of lower symmetry was looked for, except any that an order of spins or orbitals brings, so the crystal may be unstable against one.", "Its volume ends 6% smaller than in the measured structure from which it began. The calculation leaves out thermal and zero-point expansion.", "Through its 1 N and 4 I, Hg shares edges with 2 Hg, and corners with 2 Hg (Hg–I–Hg 161°). That count leaves out C and O.", "The strongest bonds, judged by their lengths, form separate HgC₁₂O₂N₃H₁₁I₂ groups, and the shortest contact between those is H–H at 2.36 Å. Between atoms other than H it is C–C at 3.19 Å.", "The formation energy is relative to solid Hg, graphite, O₂ molecules, N₂ molecules, H₂ molecules and solid I₂.", "No moments survive from a start with parallel spins.", "The band gap is indirect, from the zone-boundary point k = (0.5, 0, 0.5) to the zone-boundary point k = (0, 0.5, 0). The least direct gap lies at a point near k = (0.18, −0.4, 0.2). Here k is in the reciprocal axes of the conventional cell.", "In our tests on crystals of molecules, so narrow a gap in r²SCAN+rVV10 was typically 25 to 40% narrower than HSE06's, which may itself be too narrow."]}, "run_times": {"relaxation_and_ground_state": ["The learned potential PET-MAD, first guess at the structure, which DFT may not use (62 atoms): 44 s on 4 vCPUs (AMD EPYC).", "r²SCAN+rVV10 single point, 3 runs (62 atoms, 12 k-points): from 14 s to 46 s (spin-polarised) on 16 vCPUs (Intel Xeon), summing to 81 s.", "r²SCAN+rVV10 relaxation, 3 runs (62 atoms): from 37 s (50 k-points, 2 steps) to 54 s (12 k-points, 13 steps) on 16 vCPUs (Intel Xeon), summing to 2.4 min.", "r²SCAN+rVV10 single point with band energies, 2 runs (62 atoms, 18 k-points): 42 s (bands at 55 k-points) and 44 s (bands at 60 k-points) on 16 vCPUs (Intel Xeon).", "r²SCAN+rVV10+SOC single point with band energies (62 atoms, 12 k-points, bands at 13 k-points): 50 s on 16 vCPUs (Intel Xeon).", "Together these used 99 vCPU-minutes."]}}